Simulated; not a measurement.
{"material": "amorphous SiO₂/largely crystalline HfO₂ with an oxide layer of 75% Rb and 25% Ga", "family": "dipole layers between amorphous silica and largely crystalline hafnia", "design": {"dopant": "Ga", "codopant": "Rb", "share": 75}, "added_cations_1e14_per_cm2": {"Ga": 1.81, "Rb": 5.44}, "method": "Learned potentials made this structure. NEP89 quenched the two films, and PET-MAD relaxed them, and then, with every mass set to 25 u, melted the middle of the stack at 5000 K, held it at 3200 K for 4.5 ps, cooled it to 1400 K in 9 ps and then to 100 K, and relaxed it. r²SCAN at 500 eV (PAW, Γ point, dipole correction) then relaxed it for up to 12 steps, towards 0.12 eV/Å. Atoms tagged 0 stayed where the potentials put them, and those tagged 2 moved as one body. The undoped stacks' and crystalline oxides' values were calculated beforehand in the DFT code, with the same PAW files. A threshold shift is the vacuum step of a blank, which is the same stack with a layer of HfO₂, less this stack's.", "check_against_measurements": "This method missed its check: for six elements, differences between mean shifts were 0.32 V off, where 0.25 was allowed and predicting no change gives 0.44. That supports a large change's direction, and not its size. The other quantities are unchecked. No measured shift was compared for Ga. No measured shift was compared for Rb.", "limits": "There is no silicon channel, gate metal or fixed charge, and the layer was put at the interface by hand. The potentials have no explicit long-range electrostatics. PET-MAD's energies favour large dipoles more than r²SCAN's do, so it probably exaggerates differences between layers. The slab's free faces can set its gap. The melt's height is fixed by an assumed volume for each oxide, which the added thickness mostly repeats.", "note": "This is one small glass. Its step scatters from glass to glass by 0.6 to 1.2 V, depending on the layer, so only the mean of many is a prediction. A state's shares are as the DFT code divides it among the atoms, and another division would give other shares.", "zero_of_the_shifts": "The blank only adds HfO₂ to HfO₂, which should shift nothing, yet its vacuum step lies 0.26 ± 0.05 V from that of the stack with no layer, for an unknown cause. So the zero of these shifts is unsure by about that much, and those from the blank were mostly more negative than the measured ones.", "threshold_shift_of_all_cells_V": {"mean": -1.394, "standard_error": 0.114, "cells": 125, "mean_from_the_stack_with_no_layer": -1.127}, "r2SCAN": {"vacuum_step_hafnia_less_silica_eV": -0.041, "slab_gap_eV": 3.473, "highest_filled_state_shares": {"O": 0.93, "Si": 0.05, "Hf": 0.0, "Rb": 0.02, "Ga": 0.0}, "lowest_empty_state_shares": {"O": 0.63, "Si": 0.25, "Hf": 0.01, "Rb": 0.1, "Ga": 0.01}, "threshold_shift_V": -1.387, "largest_force_left_eV_per_angstrom": 1.163, "dopants": {"Ga": {"effective_coordination_number": 4.19, "oxygen_bond_angstrom": 1.888, "share_of_its_oxygens_on_Si": 0.44, "share_of_its_oxygens_on_Hf": 0.56}, "Rb": {"effective_coordination_number": 5.78, "oxygen_bond_angstrom": 2.992, "share_of_its_oxygens_on_Si": 0.8, "share_of_its_oxygens_on_Hf": 0.29}}, "Si_O_Si_bridges": 43, "oxygens_on_one_Si": 10, "O_O_bonds": 0}, "structure_from_the_learned_potentials": {"cell_angstrom": [10.5, 10.5, 29.0], "elements": "O Si Si Si O O O Si O O O Si Si O Si O Si Si Si O Si O O Si O O O Si Si O O O O O Si O O Si O O Si O O O O Si O O Si O O O O Si O Si O O O Si Si O O Si O O O O O O O O O O O O O O O Hf O O O Hf O O O Hf O O Hf O Hf O O O O Hf O O O Hf O O Hf O O Hf Hf Hf O O O Hf O Hf O O O O O Hf Hf Hf Hf O O O Hf Hf O O Hf O O O Hf Hf Hf O Hf O O O O Rb Rb O O O O Rb Ga Rb Ga O Rb Rb", "tags": "00111100000110111001000110100110001110100111110011010100111110001101111012212111111212121221211121122221122121122121221212122111122212221121222111111111111111", "positions_angstrom": [[3.377, 3.662, 5.717], [4.443, 4.417, 6.701], [7.401, 6.892, 8.617], [4.191, 2.895, 16.094], [8.959, 7.897, 11.186], [2.65, 8.615, 11.057], [4.053, 10.207, 8.166], [3.452, 9.07, 7.163], [10.32, 10.194, 5.53], [0.429, 7.787, 6.814], [9.6, 4.135, 7.028], [3.994, 8.514, 14.294], [5.066, 10.029, 9.457], [0.727, 4.237, 5.073], [5.585, 5.606, 12.05], [5.594, 8.224, 14.459], [3.158, 10.088, 11.672], [1.226, 7.245, 8.162], [0.24, 4.218, 8.147], [4.677, 6.933, 11.862], [5.361, 7.169, 6.645], [0.87, 9.965, 7.985], [9.397, 2.346, 5.04], [9.518, 8.529, 9.751], [0.865, 1.531, 9.568], [4.699, 8.564, 6.258], [8.421, 2.914, 11.524], [9.644, 3.925, 5.441], [10.428, 0.563, 8.66], [4.351, 0.254, 10.769], [9.51, 10.17, 9.686], [4.219, 6.012, 6.578], [7.773, 5.666, 7.673], [6.551, 6.678, 5.653], [1.675, 2.181, 10.821], [5.214, 4.581, 10.739], [9.991, 3.831, 9.499], [0.819, 9.331, 6.485], [5.163, 4.82, 13.353], [2.749, 7.837, 8.0], [1.814, 3.294, 5.92], [8.468, 8.088, 8.593], [2.159, 0.879, 11.674], [4.015, 3.436, 17.668], [7.131, 6.142, 12.378], [3.789, 7.495, 10.617], [6.019, 4.172, 6.308], [0.948, 5.666, 8.258], [2.445, 0.224, 15.454], [6.528, 0.034, 9.335], [9.992, 1.498, 7.407], [1.5, 0.257, 14.208], [1.41, 1.772, 5.509], [3.829, 4.481, 9.807], [2.364, 9.515, 6.034], [7.235, 5.285, 6.163], [4.895, 8.448, 9.933], [2.854, 3.282, 10.38], [0.453, 7.845, 9.474], [9.702, 3.72, 11.134], [8.373, 6.342, 11.352], [4.112, 3.984, 8.225], [5.928, 7.349, 8.173], [10.37, 1.303, 5.826], [7.499, 6.12, 10.011], [0.621, 3.072, 11.699], [1.483, 3.366, 7.518], [1.481, 0.04, 16.754], [3.252, 7.061, 14.271], [9.593, 5.326, 11.588], [3.274, 6.057, 9.917], [8.346, 4.826, 5.047], [1.618, 1.383, 20.36], [3.366, 5.339, 22.143], [10.364, 0.088, 22.14], [8.568, 1.571, 20.25], [6.864, 7.866, 21.953], [8.721, 4.028, 16.382], [3.463, 1.484, 15.764], [5.32, 0.07, 18.605], [5.025, 3.94, 19.953], [5.136, 6.545, 20.303], [7.288, 9.726, 19.243], [10.365, 3.865, 23.528], [4.825, 9.01, 19.742], [8.613, 2.571, 23.9], [1.828, 8.882, 19.382], [1.615, 1.201, 22.422], [5.772, 2.738, 15.702], [5.114, 7.823, 23.908], [3.366, 3.863, 23.525], [5.213, 5.954, 16.26], [5.116, 1.2, 22.422], [8.567, 7.076, 20.282], [3.387, 4.002, 15.21], [3.428, 6.442, 18.257], [3.363, 2.612, 21.939], [8.652, 0.533, 18.386], [5.236, 1.425, 20.315], [1.619, 5.011, 23.959], [3.365, 0.085, 22.137], [8.615, 6.457, 22.44], [1.614, 2.571, 23.893], [10.411, 1.67, 18.39], [3.29, 7.59, 19.829], [8.615, 10.268, 23.956], [10.366, 5.341, 22.147], [6.722, 7.949, 19.892], [10.364, 9.12, 23.535], [1.395, 0.184, 18.672], [3.386, 9.365, 15.52], [5.115, 2.57, 23.894], [10.357, 2.616, 21.941], [8.414, 5.515, 17.634], [5.115, 5.01, 23.958], [10.45, 7.686, 19.661], [10.356, 7.868, 21.954], [8.612, 7.824, 23.914], [6.745, 1.645, 18.282], [6.864, 2.614, 21.94], [3.898, 9.594, 13.03], [8.614, 1.204, 22.425], [6.897, 2.972, 19.816], [5.117, 6.452, 22.436], [6.866, 3.863, 23.528], [3.408, 0.882, 18.548], [10.004, 9.516, 18.71], [8.817, 4.098, 19.491], [6.324, 7.654, 16.25], [3.365, 9.119, 23.532], [6.867, 5.339, 22.145], [1.616, 10.266, 23.953], [10.444, 2.984, 19.89], [5.114, 10.266, 23.954], [1.612, 7.824, 23.907], [8.617, 5.012, 23.96], [5.038, 5.287, 18.379], [3.407, 2.621, 19.71], [6.865, 9.118, 23.534], [1.728, 3.751, 19.46], [1.615, 6.454, 22.436], [6.866, 0.086, 22.14], [3.363, 7.864, 21.951], [6.77, 4.172, 18.049], [8.403, 1.119, 16.494], [7.19, 2.634, 8.96], [5.853, 2.261, 12.832], [10.126, 6.482, 18.14], [8.149, 6.967, 16.16], [6.65, 6.748, 18.247], [5.795, 9.354, 17.105], [10.441, 8.569, 15.517], [7.377, 2.712, 16.63], [10.122, 2.164, 14.385], [4.213, 5.554, 14.742], [1.544, 6.597, 20.376], [1.472, 4.901, 16.937], [6.741, 9.358, 12.129]]}, "structure_after_r2SCAN": {"cell_angstrom": [10.5, 10.5, 29.0], "elements": "O Si Si Si O O O Si O O O Si Si O Si O Si Si Si O Si O O Si O O O Si Si O O O O O Si O O Si O O Si O O O O Si O O Si O O O O Si O Si O O O Si Si O O Si O O O O O O O O O O O O O O O Hf O O O Hf O O O Hf O O Hf O Hf O O O O Hf O O O Hf O O Hf O O Hf Hf Hf O O O Hf O Hf O O O O O Hf Hf Hf Hf O O O Hf Hf O O Hf O O O Hf Hf Hf O Hf O O O O Rb Rb O O O O Rb Ga Rb Ga O Rb Rb", "tags": "00111100000110111001000110100110001110100111110011010100111110001101111012212111111212121221211121122221122121122121221212122111122212221121222111111111111111", "positions_angstrom": [[3.377, 3.662, 5.717], [4.443, 4.417, 6.701], [7.386, 6.873, 8.635], [4.047, 3.34, 16.549], [8.871, 7.897, 11.194], [2.604, 8.65, 11.057], [4.053, 10.207, 8.166], [3.452, 9.07, 7.163], [10.32, 10.194, 5.53], [0.429, 7.787, 6.814], [9.6, 4.135, 7.028], [3.818, 8.861, 14.502], [5.052, 10.009, 9.476], [0.727, 4.237, 5.073], [5.428, 5.654, 12.215], [5.411, 8.686, 14.777], [3.114, 10.117, 11.649], [1.226, 7.245, 8.162], [0.24, 4.218, 8.147], [4.56, 6.995, 11.938], [5.361, 7.169, 6.645], [0.87, 9.965, 7.985], [9.397, 2.346, 5.04], [9.485, 8.511, 9.769], [0.832, 1.539, 9.583], [4.699, 8.564, 6.258], [8.473, 2.835, 11.479], [9.644, 3.925, 5.441], [10.428, 0.563, 8.66], [4.323, 0.257, 10.768], [9.514, 10.152, 9.676], [4.219, 6.012, 6.578], [7.773, 5.666, 7.673], [6.551, 6.678, 5.653], [1.622, 2.211, 10.826], [5.085, 4.604, 10.9], [10.013, 3.876, 9.517], [0.819, 9.331, 6.485], [4.942, 5.054, 13.598], [2.749, 7.837, 8.0], [1.814, 3.294, 5.92], [8.46, 8.058, 8.595], [2.111, 0.911, 11.7], [3.79, 3.91, 18.087], [7.014, 6.138, 12.423], [3.741, 7.512, 10.644], [6.019, 4.172, 6.308], [0.948, 5.666, 8.258], [2.332, 0.756, 15.811], [6.522, -0.021, 9.351], [9.992, 1.498, 7.407], [1.583, 1.242, 14.554], [1.41, 1.772, 5.509], [3.799, 4.501, 9.83], [2.364, 9.515, 6.034], [7.235, 5.285, 6.163], [4.844, 8.435, 9.933], [2.816, 3.285, 10.365], [0.427, 7.832, 9.476], [9.69, 3.743, 11.142], [8.251, 6.348, 11.395], [4.112, 3.984, 8.225], [5.928, 7.349, 8.173], [10.37, 1.303, 5.826], [7.428, 6.099, 10.029], [0.628, 3.14, 11.727], [1.483, 3.366, 7.518], [1.366, 0.438, 17.077], [3.154, 7.378, 14.513], [9.478, 5.33, 11.637], [3.245, 6.079, 9.914], [8.346, 4.826, 5.047], [1.367, 1.814, 20.759], [3.127, 5.802, 22.554], [10.126, 0.55, 22.551], [8.348, 2.02, 20.649], [6.626, 8.329, 22.364], [8.518, 4.566, 16.825], [3.467, 1.851, 16.285], [5.098, 0.541, 18.979], [4.786, 4.412, 20.371], [4.9, 7.022, 20.715], [7.041, 10.188, 19.595], [10.127, 4.328, 23.94], [4.593, 9.484, 20.12], [8.375, 3.034, 24.311], [1.592, 9.366, 19.766], [1.376, 1.664, 22.834], [5.609, 3.303, 16.148], [4.875, 8.286, 24.319], [3.127, 4.326, 23.937], [4.993, 6.394, 16.596], [4.878, 1.663, 22.834], [8.326, 7.542, 20.653], [3.214, 4.357, 15.58], [3.219, 6.939, 18.648], [3.125, 3.075, 22.35], [8.431, 1.0, 18.786], [5.007, 1.892, 20.721], [1.38, 5.474, 24.371], [3.126, 0.548, 22.548], [8.376, 6.92, 22.851], [1.376, 3.034, 24.304], [10.208, 2.128, 18.768], [3.054, 8.077, 20.234], [8.377, 10.73, 24.368], [10.127, 5.804, 22.558], [6.472, 8.426, 20.302], [10.125, 9.583, 23.946], [1.182, 0.659, 19.018], [3.09, 9.815, 15.583], [4.876, 3.032, 24.306], [10.119, 3.079, 22.353], [8.185, 6.043, 18.076], [4.877, 5.473, 24.369], [10.224, 8.171, 20.076], [10.117, 8.33, 22.365], [8.374, 8.287, 24.326], [6.522, 2.14, 18.685], [6.625, 3.077, 22.351], [3.709, 9.747, 13.107], [8.376, 1.667, 22.836], [6.666, 3.435, 20.241], [4.878, 6.915, 22.847], [6.628, 4.326, 23.939], [3.169, 1.356, 18.972], [9.786, 9.984, 19.069], [8.605, 4.548, 19.927], [6.063, 8.122, 16.64], [3.126, 9.582, 23.943], [6.628, 5.802, 22.556], [1.378, 10.729, 24.365], [10.227, 3.413, 20.306], [4.875, 10.729, 24.366], [1.374, 8.287, 24.318], [8.378, 5.475, 24.372], [4.812, 5.761, 18.802], [3.179, 3.076, 20.15], [6.626, 9.581, 23.945], [1.506, 4.208, 19.908], [1.376, 6.916, 22.848], [6.627, 0.549, 22.551], [3.124, 8.327, 22.362], [6.563, 4.682, 18.503], [8.225, 1.64, 16.904], [7.101, 2.608, 9.128], [4.222, 2.467, 13.392], [9.931, 6.979, 18.527], [7.907, 7.486, 16.588], [6.381, 7.246, 18.635], [5.472, 9.82, 17.461], [10.397, 8.751, 16.163], [7.202, 3.221, 17.053], [9.892, 2.774, 14.66], [4.116, 5.865, 15.034], [1.31, 7.084, 20.78], [1.307, 5.309, 17.376], [6.75, 9.717, 12.34]]}, "run_times": ["melt and quench of 2 cells with the learned potential PET-MAD, 64 runs (158 atoms): 2,617 to 5,335 s each on 4 vCPUs (AMD EPYC, Intel Xeon).", "r²SCAN relaxation, 125 runs (158 atoms): 124 to 1,173 s each on 16 vCPUs (AMD EPYC, Intel Xeon).", "HSE06 single point, 4 runs (158 atoms): 615 to 832 s each on 16 vCPUs (Intel Xeon)."]}